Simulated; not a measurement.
{"formula": "BaTi2F10", "space_group": "C2/c", "property": "electronic permittivity and Born charges", "method": {"name": "HSE06 perturbation theory, with the ions held, on the structure from r²SCAN", "program": "dft", "known_error": "In our tests of HSE06 on 19 crystals without moments, the electronic permittivity was typically 2% from the measured one, and at worst 35% too low."}, "notes": ["The indices and the reflectance, at normal incidence, hold well below the gap and above the vibrations, and the polarisability is by Clausius and Mossotti's relation. A single permittivity is a mean over directions, and the single index and the reflectance follow from the mean electronic permittivity. The principal indices are listed lowest first, and the birefringence is their spread.", "Tensors have x along a and y in the plane of a and b, and a Born tensor is that of the atom at its site's listed position, with a row for each direction of the field. An element's sites are numbered in the structure's order.", "The structure's stability wasn't tested in HSE06.", "The remaining notes are on the crystal's structure and ground state.", "The gap of a halide in r²SCAN is typically 25 to 35% too narrow, by our tests."], "values": {"electronic_permittivity": 2.49, "refractive_index": 1.58, "principal_refractive_indices": [1.567, 1.579, 1.585], "birefringence": 0.018, "reflectance_below_the_gap": 0.05, "electronic_polarisability_Å3_per_formula_unit": 14.1, "electronic_permittivity_tensor": [[2.46, 0, -0.01], [0, 2.51, 0], [-0.01, 0, 2.49]], "born_charges_e": [{"site": "Ba", "mean": 2.87, "tensor": [[2.75, 0, -0.05], [0, 3.1, 0], [0.08, 0, 2.77]]}, {"site": "Ti", "mean": 4.53, "tensor": [[4.63, 0.18, 0.15], [0.01, 4.33, 0.46], [0.07, 0.19, 4.62]]}, {"site": "F1", "mean": -1.31, "tensor": [[-1.89, 0, 0.97], [0, -0.78, 0], [0.98, 0, -1.26]]}, {"site": "F2", "mean": -1.34, "tensor": [[-1.87, 0, -1.04], [0, -0.65, 0], [-1.15, 0, -1.49]]}, {"site": "F3", "mean": -1.17, "tensor": [[-1.49, -0.23, -0.86], [-0.21, -0.62, -0.18], [-0.81, -0.21, -1.4]]}, {"site": "F4", "mean": -1.23, "tensor": [[-0.89, 0.09, 0.33], [0.15, -1.73, -0.36], [0.4, -0.43, -1.08]]}, {"site": "F5", "mean": -1.18, "tensor": [[-1.03, -0.57, 0.35], [-0.5, -1.48, 0.23], [0.32, 0.26, -1.03]]}, {"site": "F6", "mean": -1.05, "tensor": [[-0.72, -0.09, 0.08], [-0.11, -1.33, -0.61], [0.06, -0.6, -1.12]]}]}, "structure": {"cell": {"a": 6.016, "b": 14.763, "c": 8.387, "beta": 107.08}, "sites": [["Ba", "4e", 0, 0.0763, 0.25], ["Ti", "8f", 0.1936, 0.343, 0.1061], ["F", "4e", 0, 0.294, 0.25], ["F", "4e", 0, 0.8026, 0.25], ["F", "8f", 0.0814, 0.3607, 0.552], ["F", "8f", 0.1621, 0.208, 0.0757], ["F", "8f", 0.1835, 0.059, 0.9854], ["F", "8f", 0.2258, 0.4294, 0.2674]], "relaxed_in": "r²SCAN", "starting_structure": "a guess, made by putting other elements into another crystal's structure, and relaxing or resizing it with learned potentials"}, "ground_state": {"method": "r²SCAN", "program": "dft", "energy_above_hull_meV_per_atom": 32, "magnetic_order": "none"}, "run_times": {"this_property": ["HSE06 single point (26 atoms, 10 k-points): 16 s on 16 vCPUs (AMD EPYC).", "HSE06 DFPT permittivity and Born charges with their ground state (26 atoms, 10 k-points, further k-points of its own for the field's response): 1.7 min on 16 vCPUs (Intel Xeon).", "Together these used 32 vCPU-minutes."]}}